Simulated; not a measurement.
{"formula": "C12H18N8O6", "space_group": "P-1", "property": "refractive index and optical absorption", "method": {"name": "r²SCAN+rVV10 by independent particles, moved to HSE06's gap, without excitons, local fields, phonons or spin–orbit coupling", "program": "dft", "known_error": "In our tests on three crystals of molecules or rare-gas atoms the refractive index was 6 to 9% too high, partly because their relaxed cells are denser than the measured ones."}, "notes": ["Local fields, which are strong in a molecule or a molecular ion, would lower the index most along its bonds, and can halve the birefringence, though they hardly changed a carbonate's.", "The onsets rest on HSE06's gap, which is too narrow in such crystals, and leave out excitons, which lower a real edge and so take back much of that error, or reverse it. In our two tests, that gap lay 0.3 and 0.4 eV above the measured edge of absorption.", "Coordinates of k are in the reciprocal axes of the conventional cell.", "The remaining notes are on the crystal's structure and ground state.", "In a crystal of molecules, the gap in r²SCAN+rVV10 was typically 35 to 45% narrower than by G₀W₀ in our tests."], "values": {"refractive_index_at_long_wavelengths": 1.74, "electronic_permittivity": 3.02, "refractive_index_at_589_nm": 1.78, "refractive_index_at_589_nm_by_polarisation": {"at 51° from a": 1.5, "at 48° from a": 1.86, "at 45° from b": 1.95}, "birefringence_at_long_wavelengths": 0.406, "birefringence_at_589_nm": 0.449, "abbe_number": 24, "onset_of_direct_absorption_at_1_per_μm_eV": 3.99, "onset_above_band_gap_eV": 0.01, "onset_of_direct_absorption_at_10_per_μm_eV": 4.04, "direct_absorption_at_589_nm_per_μm": 0, "efficiency_of_an_ideal_solar_cell_0.5_μm_thick_by_direct_absorption_percent": 0.0}, "structure": {"cell": {"a": 4.637, "b": 7.476, "c": 12.053, "alpha": 99.75, "beta": 97.39, "gamma": 110.19}, "sites": [["C", "2i", 0.0345, 0.4143, 0.016], ["C", "2i", 0.189, 0.2092, 0.2579], ["C", "2i", 0.2571, 0.7723, 0.0101], ["C", "2i", 0.3496, 0.2591, 0.3719], ["C", "2i", 0.3778, 0.9702, 0.2073], ["C", "2i", 0.473, 0.8462, 0.6005], ["H", "2i", 0.0436, 0.2881, 0.2328], ["H", "2i", 0.1343, 0.45, 0.1079], ["H", "2i", 0.2088, 0.3875, 0.9695], ["H", "2i", 0.1972, 0.892, 0.9874], ["H", "2i", 0.3322, 0.8203, 0.516], ["H", "2i", 0.3289, 0.0712, 0.6604], ["H", "2i", 0.3293, 0.3727, 0.435], ["H", "2i", 0.4281, 0.7495, 0.9604], ["H", "2i", 0.468, 0.2465, 0.8379], ["O", "2i", 0.0644, 0.5775, 0.3529], ["O", "2i", 0.0999, 0.1844, 0.613], ["O", "2i", 0.2962, 0.4063, 0.7743], ["N", "2i", 0.1107, 0.3396, 0.6786], ["N", "2i", 0.1993, 0.069, 0.177], ["N", "2i", 0.4107, 0.832, 0.1311], ["N", "2i", 0.4619, 0.989, 0.6822]], "relaxed_in": "r²SCAN+rVV10", "starting_structure": "a measured one from the Crystallography Open Database"}, "ground_state": {"method": "r²SCAN+rVV10", "program": "dft", "energy_above_hull_meV_per_atom": 352, "magnetic_order": "none"}, "notes_on_the_results": {"notes": ["Every transition is moved up by 0.89 eV, which makes the least direct gap 3.99 eV, as in HSE06. That is also its band gap, to within 0.02 eV.", "The transition across r²SCAN+rVV10's least direct gap, at a point near k = (0.51, −0.26, 0.07), is weak: its Kane energy 2|p|²/m is 0.19 eV, as a mean over polarisations. The first transition at that point whose mean Kane energy is 1 eV or more lies 1.64 eV higher. But absorption is strong just above that gap, so the transition across the least direct gap doesn't describe the edge.", "Some polarisation reaches 1 per μm at 3.99 eV, and at 4.15 eV all of them do, a spread of 0.16 eV. The first polarisation lies at 35° from c and the last at 25° from b, 85° apart.", "Up to 11 eV, the mean ε₂, smoothed by 0.1 eV, has peaks of 1.3 at 4.2 eV, 5.7 at 5.7 eV, 4.4 at 6.6 eV and 1.3 at 8.7 eV.", "The remaining notes are on the crystal's structure and ground state.", "Its volume ends 8% smaller than in the measured structure from which it began. The calculation leaves out thermal and zero-point expansion."]}, "run_times": {"this_property": ["HSE06 single point with band energies (44 atoms, 18 k-points, bands at 9 k-points): 23 s on 16 vCPUs (AMD EPYC).", "r²SCAN+rVV10 single point with independent-particle optics (44 atoms, 48 k-points, 12-point k-mesh for the optics, 169 bands, k·p interpolation between the k-points): 28 s on 16 vCPUs (AMD EPYC).", "r²SCAN+rVV10 single point with independent-particle optics (44 atoms, 48 k-points, 1 k-point for the optics, 60 empty bands): 25 s on 16 vCPUs (AMD EPYC).", "Together these used 20 vCPU-minutes."]}}